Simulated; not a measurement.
{"formula": "Sc4HfIr5", "space_group": "P4/mmm", "property": "Bader charges", "method": {"name": "r²SCAN, with Bader's analysis of the density", "program": "our DFT code", "known_error": "In our tests on over 100 crystals, our DFT code's and VASP's mean charges of an element differed by 0.01 e in the median, and by about 0.3 e at most, in perchlorates, where our DFT code's match a calculation with all the electrons."}, "notes": ["A Bader charge is not an oxidation state: in a salt it's usually smaller, and in an alloy it also counts how the atoms share the space.", "Our own script averages the atoms' charges, and gives any maximum of the density on a bond between two like atoms of a non-metal or metalloid to those atoms.", "Electrons between the atoms, as in an electride, count as an atom's unless the density has a maximum there.", "The values leave out spin–orbit coupling."], "values": {"mean_charges_e": {"Sc": 1.63, "Hf": 1.81, "Ir": -1.67}, "mean_basin_volumes_Å3": {"Sc": 9.6, "Hf": 11.9, "Ir": 23.6}}, "structure": {"cell": {"a": 3.153, "c": 16.891}, "sites": [["Sc", "2g", 0, 0, 0.2052], ["Sc", "2g", 0, 0, 0.4018], ["Hf", "1a", 0, 0, 0], ["Ir", "1d", 0.5, 0.5, 0.5], ["Ir", "2h", 0.5, 0.5, 0.0996], ["Ir", "2h", 0.5, 0.5, 0.3019]], "relaxed_in": "r²SCAN", "starting_structure": "a calculated one from the Alexandria database"}, "ground_state": {"method": "r²SCAN", "program": "our DFT code", "energy_above_hull_meV_per_atom": 14, "magnetic_order": "none"}, "run_times": {"this_property": ["Our DFT code, r²SCAN single point with Bader charges (10 atoms, 484 k-points): 26 s on 4 vCPUs (AMD EPYC)."]}}